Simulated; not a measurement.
{"formula": "La2Y2Rh3", "space_group": "I2_13", "property": "optical response and colour of a metal", "method": {"name": "r²SCAN", "program": "dft", "known_error": "In our tests on 21 metals, its reflectance near 633 nm missed the measured one by 4 percentage points in the median, but by 19 to 28 in copper, TiN and AuAl₂, and in an earlier test by 38 in VN."}, "notes": ["The spectrum is that of independent particles, without local fields or spin–orbit coupling. The free electrons' damping isn't calculated, but taken as 0.1 eV. The transitions between bands are smeared by 0.1 eV, and their lifetimes, which would smooth peaks and dips, are left out.", "A reflectance is a flat surface's at normal incidence, and the colour is that of its mirror reflection in daylight. They and ε are means over polarisations. The film is free-standing and has that mean ε, and the sunlight is AM1.5G. The sphere is far smaller than the wavelength, and a value for a range is a mean over photon energy. The dip is the lowest clear local minimum from 390 to 750 nm, and its place is only rough.", "r²SCAN misplaces the f levels of La, so the transitions from or to them are unreliable.", "The lowest plasmon is taken as the first energy at which ε₁ rises through zero with an ε₂ under 2, or under 5 if that zero is sharp. The strongest peak of energy loss can lie far higher. Over 8 eV ε₁ often grazes zero, so the plasmon can be many eV wide, and another zero could have counted. Its energy hasn't been tested against measurement."], "values": {"unscreened_plasma_energy_of_free_electrons_eV": 2.34, "lowest_plasmon_eV": 10.89, "interband_onset_eV": null, "reflectance_percent": {"450 nm": 54, "550 nm": 54, "633 nm": 51, "650 nm": 50}, "permittivity_at_633_nm": {"ε1": 7.7, "ε2": 22}, "dip_in_reflectance": {"wavelength_nm": 660, "reflectance_percent": 50}, "interband_ε2": {"0.5 eV": 55, "0.75 eV": 39, "1 eV": 41, "1.25 eV": 26, "1.5 eV": 27, "2 eV": 23, "3 eV": 18, "5 eV": 6.7}, "colour_CIELAB": {"L*": 78, "a*": 0, "b*": 0, "C*": 0}, "sunlight_absorbed_by_an_opaque_piece_percent": 44, "daylight_through_a_10_nm_film_percent": 20, "absorption_of_a_small_sphere_in_water_um2_per_um3": {"400 to 700 nm": 12, "700 to 1350 nm": 4.8}, "mean_interband_ε2_from_800_to_2500_nm": 36}, "structure": {"cell": {"a": 8.796}, "sites": [["La", "8a", 0.0572, 0.0572, 0.0572], ["Y", "8a", 0.303, 0.303, 0.303], ["Rh", "12b", 0.419, 0, 0.25]], "relaxed_in": "r²SCAN", "starting_structure": "a calculated one from the Alexandria database"}, "ground_state": {"method": "r²SCAN", "program": "dft", "energy_above_hull_meV_per_atom": 10, "magnetic_order": "none"}, "notes_on_the_results": {"notes": ["The mean ε₁ first rises through zero at 0.31 eV, but with an ε₂ of 83 that is too damped to count as a plasmon. The lowest zero that is sharp, or has little loss, is the plasmon at 10.89 eV.", "The mean ε₂ of the transitions between bands is already over 1 at 0.3 eV, the lowest energy that is looked at, so no onset is given. A clear window, in which it stays under 1 just above the plasmon, is looked for only where the plasmon lies under 5 eV.", "The absorption of a small sphere of it in water has no strong, clear peak between 0.5 and 5 eV, but rises to 80 μm² per μm³ by 5 eV. The sphere's plasmon needs ε₁ near −3.5 and a small ε₂."]}, "run_times": {"this_property": ["r²SCAN single point with independent-particle optics (14 atoms, 6×6×6 k-mesh, 289 bands, k·p interpolation between the k-points): 3.4 min on 4 vCPUs (AMD EPYC)."]}}